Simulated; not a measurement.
{"formula": "CuNi2TeO6", "space_group": "P1", "property": "piezoelectric response", "method": {"name": "r²SCAN+U (U = 2.4 eV on Ni), from the Berry phases and stresses of strained cells, the Born charges and the vibrations at Γ, at 0 K, with those charges from Berry phases, and with the electronic permittivity in HSE06, in its magnetic order", "program": "dft", "known_error": "In our tests of r²SCAN on three crystals like wurtzite, d₃₃ was 2 to 20% from the measured one, and a soft crystal's coefficients, or those whose electrons' and atoms' parts largely cancel, can be much further off; none of those tests was on a magnet."}, "notes": ["Perturbation theory here doesn't take r²SCAN with spin, so the electronic permittivity, on which k² and g rest in part, is HSE06's. In our tests HSE06's electronic permittivity was 5% below the measured one in MnO, and 7 to 25% below PBEsol+U's in four oxides.", "The coefficients are the independent ones of one domain, in Voigt's notation, with x along a and y in the plane of a and b. e is for a held strain, and d for a free crystal. Both change sign in the inverted crystal.", "The values leave out spin–orbit coupling.", "The remaining notes are on the crystal's structure and ground state.", "r²SCAN binds monovalent Cu in oxides too weakly against divalent Cu and the metal, by about 0.1 eV for each Cu atom in our test against measurement. So it makes Cu₂O unstable against CuO and Cu, though the real one is stable.", "r²SCAN+U can choose the wrong magnetic order, or give one to a crystal that really has none."], "caution": "The crystal's structure or ground state is in some doubt; see the notes after the results.", "structure": {"cell": {"a": 5.018, "b": 5.156, "c": 5.375, "alpha": 63.18, "beta": 89.52, "gamma": 61.64}, "sites": [["Cu", "1a", 0, 0, 0], ["Ni", "1a", 0.2069, 0.5831, 0.6081], ["Ni", "1a", 0.7246, 0.5607, 0.1343], ["Te", "1a", 0.5148, 0.9733, 0.5324], ["O", "1a", 0.1352, 0.08, 0.3154], ["O", "1a", 0.3012, 0.0914, 0.8074], ["O", "1a", 0.4399, 0.4219, 0.3402], ["O", "1a", 0.5932, 0.5196, 0.794], ["O", "1a", 0.7918, 0.803, 0.3159], ["O", "1a", 0.9039, 0.7929, 0.811]], "relaxed_in": "r²SCAN+U (U = 2.4 eV on Ni)", "starting_structure": "a calculated one from the Alexandria database"}, "values": {"largest_longitudinal_e_C_per_m2": 0.68, "largest_longitudinal_d_pC_per_N": 5.8, "largest_shear_d_pC_per_N": 12.0, "size_of_hydrostatic_d_pC_per_N": 1.0, "largest_longitudinal_g_mV_m_per_N": 54.9, "largest_thickness_coupling_k2_percent": 1.6, "largest_shear_thickness_coupling_k2_percent": 6.5, "largest_clamped_film_e31f_C_per_m2": 0.81, "largest_harvesting_figure_GPa": 6.4, "e_C_per_m2": {"e11": 0.21, "e12": -0.12, "e13": 0.09, "e14": 0.06, "e15": -0.15, "e16": -0.08, "e21": 0.03, "e22": -0.17, "e23": -0.15, "e24": 0.02, "e25": -0.08, "e26": -0.02, "e31": -0.14, "e32": 0.01, "e33": -0.19, "e34": -0.64, "e35": 0.13, "e36": -0.06}, "d_pC_per_N": {"d11": 1.4, "d12": -1.5, "d13": 0.2, "d14": 1.0, "d15": -3.0, "d16": -2.0, "d21": 0.8, "d22": -0.9, "d23": -0.7, "d24": 0.7, "d25": -1.6, "d26": -0.7, "d31": -1.1, "d32": 1.5, "d33": 0.2, "d34": -11.8, "d35": 1.3, "d36": -1.4}}, "ground_state": {"method": "r²SCAN+U", "program": "dft", "energy_above_hull_meV_per_atom": 31, "magnetic_order": "ferrimagnetic", "kind_of_order_is_decided_in_this_method": false}, "notes_on_the_results": {"notes": ["Elastic constants, with the atoms free and no field: C₁₁ = 301, C₁₂ = 139, C₁₃ = 117, C₂₂ = 272, C₂₃ = 111, C₃₃ = 260, C₄₄ = 57.2, C₅₅ = 61.9 and C₆₆ = 72.3 GPa, among others.", "The longitudinal e is largest in size along (x, y, z) = (−0.13, 0.53, 0.84), at −0.68 C/m². Of that, −0.10 comes from the electrons with the atoms held, and −0.58 from the atoms' shifts.", "A plate's most nearly longitudinal thickness vibration has a coupling k² of up to 1.6%, with the plate's normal along (x, y, z) = (−0.14, 0.52, 0.84). Along it, the static permittivity with the cell held is 11.1, and the stiffness against stretching is 294 GPa. A shear thickness vibration's k² is up to 6.5%, with the normal along (x, y, z) = (−0.10, −0.15, 0.98). Its motion is along (x, y, z) = (−0.26, 0.97, −0.03), with an e of 0.65 C/m² in size and a stiffness at zero field of 56.1 GPa. The static permittivity along that normal is 12.1.", "In a film that its substrate holds in the plane, the transverse coefficient e₃₁,f, which is the charge on its faces for a stretch in the plane, is up to 0.81 C/m² in size, with the film's normal along (x, y, z) = (0.06, −0.60, 0.80). With that normal, e₃₁,f is −0.81 C/m² for a stretch along (x, y, z) = (−0.21, 0.78, 0.60), against −0.47 for one across that. Of the −0.81, −0.07 comes from the electrons with the atoms held, and −0.74 from the atoms' shifts, to which the vibration at 168 cm⁻¹ (47% Ni, 28% Cu, 13% O and 12% Te, by kinetic energy) gives −0.42. The harvesting figure e₃₁,f²/ε is up to 6.4 GPa, with the normal along (x, y, z) = (0.00, −0.63, 0.77), where the film's relative permittivity is 11.6.", "In size, the largest longitudinal d is 5.8 pC/N, along (x, y, z) = (0.04, −0.62, 0.78). The largest voltage coefficient g of a plate with electrodes on its faces, which is d over the free crystal's permittivity, both along its normal, is 54.9 mV m/N, along (x, y, z) = (0.00, −0.68, 0.74). The largest shear coefficient of any cut is 12.0 pC/N in size, with the field along (x, y, z) = (0.00, −0.06, 1.00), and the shear in a plane that contains the field. The hydrostatic coefficient, which is the polarisation that an equal pressure on all sides gives, is 1.0 pC/N in size.", "For comparison, the crystal was relaxed again and calculated wholly in PBEsol, with a U of 7 eV on Cu and 6.2 eV on Ni. Its volume there is 0.2% larger. Its gap on the k-mesh is then 1.31 eV. That gives a largest longitudinal e of 0.66 C/m² and d of 4.4 pC/N. That relaxation, and any run in PBEsol with phonons or Berry phases, count in this record's times, but not in its values.", "The remaining notes are on the crystal's structure and ground state.", "The magnetic order is undecided, since the lowest states are too close to rank with confidence.", "The gap depends on the order: in r²SCAN+U and on the same k-points, another state, with opposed spins and no net moment, has a gap that is 0.12 eV wider.", "The crystal has moments on Cu, which has no U, and in our tests on such compounds the gap in r²SCAN+U was typically a third of HSE06's."]}, "run_times": {"this_property": ["r²SCAN+U finite-difference Γ-point phonons with their ground state (10 atoms, 392 k-points, spin-polarised): 14 min on 16 vCPUs (AMD EPYC).", "r²SCAN+U single point with Berry-phase polarisation, 74 runs (10 atoms, spin-polarised): from 22 s (392 k-points) to 82 s (9×9×9 k-mesh) on 16 vCPUs, summing to 42 min.", "HSE06 single point (10 atoms, 80 k-points, spin-polarised): 33 s on 16 vCPUs (AMD EPYC).", "HSE06 DFPT permittivity and Born charges with their ground state (10 atoms, 80 k-points, further k-points of its own for the field's response, spin-polarised): 6.0 min on 16 vCPUs (AMD EPYC).", "PBEsol+U single point, 4 runs (10 atoms, spin-polarised): from 9 s (48 k-points, light settings) to 22 s (80 k-points) on 4 vCPUs, summing to 58 s.", "PBEsol+U single point (10 atoms, 392 k-points, spin-polarised): 20 s on 16 vCPUs (AMD EPYC).", "PBEsol+U search for the lowest filling of the orbitals, 2 runs (10 atoms, 3×3×3 k-mesh, spin-polarised, light settings): 11 to 16 s each on 4 vCPUs (Intel Xeon).", "PBEsol+U relaxation (10 atoms, 80 k-points, spin-polarised, 6 steps): 15 s on 16 vCPUs (AMD EPYC).", "PBEsol+U single point with band energies, 3 runs (10 atoms, 392 k-points, spin-polarised): from 17 s (bands at 15 k-points) to 30 s (bands at 263 k-points) on 16 vCPUs (AMD EPYC), summing to 70 s.", "PBEsol+U DFPT Γ-point phonons, permittivity and Born charges with their ground state (10 atoms, 6×6×6 k-mesh, further k-points of its own for the field's response, spin-polarised): 3.1 min on 16 vCPUs (AMD EPYC).", "PBEsol+U single point with Berry-phase polarisation, 13 runs (10 atoms, 294 k-points, spin-polarised): 17 to 33 s each on 16 vCPUs, summing to 5.1 min.", "Together these used 19 vCPU-hours."]}}